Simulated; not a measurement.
{"formula": "KFe3(SO4)2(OH)6", "space_group": "R-3m", "property": "phonon spectrum", "method": {"name": "harmonic phonons by finite displacements in r²SCAN+U", "program": "The DFT code for the forces and phonopy 4.13 for the interpolation, with our own scripts for the force constants and sums", "known_error": "In our tests of r²SCAN on magnetic insulators, mostly with a U, the highest optical frequency at Γ, without any longitudinal shift, was typically 1% from the measured one and at worst 35% (17 crystals), and the entropy, which lacks the spins' part, up to 22% too low (4)."}, "notes": ["The force constants are from frozen waves at 6 distinct wavevectors, on a superlattice that is at least 14 Å across.", "Its magnetic state has less symmetry than its space group, as has any distortion that comes with it, which can split modes, and where it makes two kinds of one named point, the softer is listed.", "The LO–TO splitting is from Born charges and ε∞ found by perturbation theory with PBEsol+U, on the crystal as relaxed in PBEsol+U, with a U of 3.5 eV on Fe, so the longitudinal modes and the highest frequency are less sure than the rest.", "The optical frequencies at Γ are without the shift of the longitudinal modes.", "The sums over the modes are given whether or not the crystal survives to each temperature, and leave out anharmonicity, thermal expansion and the spins' part.", "The forces are those of its calculated ferrimagnetic order at 0 K.", "An instability between the calculated wavevectors could be missed, as could a weak one to a uniform strain.", "The Debye temperature is that of a Debye spectrum with the same mean frequency, and can lie far from the usual one, which rests on the sound waves.", "The dispersion's lines are in the reciprocal axes of the conventional cell, and run from Γ up to the wave that doubles the primitive cell. A point with * is interpolated, which is least sure for the lowest branches, and can make a real mode imaginary. At ζ = 0 the longitudinal modes have their shift for that direction. The moments make some equivalent directions unlike. Each line is only one of those, and its indices don't say which.", "Wavevectors q are in the reciprocal axes of the conventional cell.", "The remaining notes are on the crystal's structure and ground state.", "In our tests on oxides, the gap in r²SCAN with a U missed measured ones by 0.5 eV on average, and was about as often too wide as too narrow.", "r²SCAN+U can choose the wrong magnetic order, or give one to a crystal that really has none."], "caution": "The crystal's structure or ground state is in some doubt; see the notes after the results.", "values": {"has_imaginary_modes": false, "highest_frequency_cm-1": 3621, "optical_frequencies_at_gamma_cm-1": [92, 93, 109, 134, 136, 137, 145, 145, 158, 160, 174, 175, 199, 200, 205, 206, 223, 224, 224, 232, 232, 243, 246, 247, 291, 293, 327, 348, 349, 427, 427, 437, 441, 443, 445, 446, 460, 465, 488, 501, 512, 553, 556, 574, 574, 577, 604, 604, 613, 616, 636, 637, 675, 675, 786, 967, 993, 996, 1005, 1010, 1015, 1018, 1020, 1077, 1079, 1098, 1100, 1144, 1148, 3552, 3553, 3561, 3562, 3593, 3600], "highest_longitudinal_frequency_at_gamma_cm-1": 3621, "frequencies_at_zone_boundary_cm-1": {"q = (1/2, 0, 1/2)": [62, 73, 85, 86, 111, 115, 122, 134, 145, 151, 155, 158, 160, 160, 174, 193, 194, 212, 214, 216, 225, 234, 234, 236, 241, 259, 261, 287, 295, 308, 358, 378, 408, 418, 420, 447, 449, 450, 461, 463, 465, 469, 491, 527, 568, 569, 574, 576, 588, 608, 608, 611, 624, 638, 646, 672, 699, 764, 964, 994, 995, 1005, 1019, 1025, 1031, 1036, 1082, 1086, 1091, 1112, 1151, 1159, 3551, 3554, 3562, 3569, 3599, 3601], "q = (0, 0, 3/2)": [71, 72, 88, 91, 101, 102, 121, 121, 136, 136, 156, 158, 161, 164, 178, 202, 204, 208, 210, 219, 220, 235, 236, 242, 244, 244, 245, 282, 303, 339, 341, 343, 423, 427, 430, 440, 444, 455, 457, 458, 459, 488, 501, 512, 558, 560, 563, 566, 583, 608, 608, 623, 636, 638, 665, 676, 676, 782, 968, 996, 996, 1001, 1006, 1014, 1023, 1027, 1078, 1081, 1100, 1101, 1140, 1220, 3552, 3553, 3561, 3563, 3598, 3621], "q = (0, 1/2, 1)": [73, 73, 77, 105, 111, 113, 131, 143, 148, 148, 150, 151, 155, 158, 174, 193, 197, 212, 217, 218, 219, 232, 235, 236, 242, 254, 270, 281, 293, 306, 355, 370, 407, 413, 420, 447, 447, 453, 453, 463, 467, 470, 491, 543, 561, 566, 571, 577, 583, 604, 606, 617, 635, 635, 651, 682, 690, 763, 964, 994, 994, 1005, 1021, 1027, 1031, 1042, 1062, 1069, 1104, 1108, 1153, 1171, 3551, 3554, 3564, 3574, 3597, 3601]}, "dispersion_cm-1": {"(ζ, 0, 0)": {"ζ = 0": [0, 0, 0, 93, 95, 109, 134, 136, 137, 145, 145, 160, 164, 174, 175, 200, 205, 206, 206, 223, 224, 224, 232, 243, 246, 247, 265, 291, 293, 327, 348, 349, 427, 427, 437, 442, 443, 445, 446, 464, 475, 497, 510, 553, 556, 557, 574, 574, 577, 604, 605, 613, 616, 636, 637, 675, 683, 786, 967, 993, 996, 1008, 1014, 1018, 1020, 1038, 1079, 1098, 1100, 1114, 1144, 1148, 3553, 3558, 3562, 3572, 3594, 3600], "ζ = 3/4*": [68, 71, 93, 101, 102, 109, 121, 126, 139, 143, 151, 155, 160, 164, 176, 199, 202, 211, 213, 218, 222, 230, 238, 239, 242, 248, 255, 281, 305, 321, 350, 359, 418, 419, 425, 446, 452, 452, 452, 457, 462, 487, 507, 513, 561, 567, 569, 573, 581, 605, 607, 620, 630, 640, 652, 674, 688, 773, 966, 993, 995, 1009, 1013, 1018, 1025, 1033, 1073, 1081, 1096, 1112, 1143, 1195, 3553, 3555, 3562, 3566, 3597, 3610], "ζ = 3/2": [73, 73, 77, 104, 111, 113, 132, 143, 148, 148, 151, 151, 154, 160, 174, 193, 198, 211, 218, 219, 220, 232, 235, 236, 242, 254, 271, 282, 292, 304, 355, 371, 408, 414, 420, 445, 449, 452, 452, 461, 467, 469, 506, 538, 559, 567, 570, 578, 579, 604, 607, 617, 633, 634, 653, 682, 691, 763, 964, 994, 994, 1011, 1015, 1028, 1029, 1039, 1064, 1067, 1105, 1110, 1153, 1171, 3553, 3559, 3561, 3566, 3601, 3602]}, "(ζ, ζ, 0)": {"ζ = 0": [0, 0, 0, 92, 95, 109, 134, 136, 137, 145, 145, 160, 163, 174, 175, 200, 205, 205, 206, 223, 224, 224, 232, 243, 246, 247, 265, 291, 293, 327, 348, 349, 427, 427, 437, 442, 443, 445, 446, 465, 475, 501, 507, 553, 554, 556, 574, 574, 577, 603, 605, 613, 616, 636, 637, 675, 683, 786, 967, 993, 996, 1010, 1014, 1018, 1020, 1037, 1079, 1098, 1100, 1114, 1144, 1148, 3553, 3561, 3562, 3569, 3593, 3600], "ζ = 1/3*": [73, 80, 93, 97, 105, 114, 119, 136, 140, 151, 153, 155, 156, 168, 174, 178, 207, 212, 214, 218, 224, 228, 238, 238, 245, 251, 280, 282, 288, 301, 347, 398, 401, 417, 419, 444, 449, 452, 455, 456, 471, 477, 479, 548, 558, 568, 569, 574, 588, 606, 608, 616, 623, 643, 643, 684, 692, 761, 965, 993, 995, 1010, 1020, 1021, 1033, 1040, 1069, 1075, 1097, 1115, 1150, 1162, 3551, 3557, 3566, 3570, 3596, 3599], "ζ = 1/2": [73, 73, 77, 105, 111, 113, 131, 143, 148, 148, 150, 151, 155, 158, 174, 193, 197, 212, 217, 218, 219, 232, 235, 236, 242, 254, 270, 281, 293, 306, 355, 370, 407, 413, 420, 447, 447, 453, 453, 463, 467, 470, 491, 543, 561, 566, 571, 577, 583, 604, 606, 617, 635, 635, 651, 682, 690, 763, 964, 994, 994, 1005, 1021, 1027, 1031, 1042, 1062, 1069, 1104, 1108, 1153, 1171, 3551, 3554, 3564, 3574, 3597, 3601]}, "(0, 0, ζ)": {"ζ = 0": [0, 0, 0, 92, 93, 109, 134, 136, 137, 145, 145, 158, 160, 175, 179, 199, 200, 205, 206, 223, 224, 224, 232, 232, 246, 247, 248, 293, 321, 348, 349, 352, 427, 427, 437, 441, 443, 445, 446, 460, 465, 488, 501, 512, 553, 556, 574, 577, 603, 604, 613, 615, 636, 637, 638, 675, 675, 786, 967, 996, 996, 1005, 1010, 1015, 1018, 1020, 1077, 1079, 1098, 1100, 1144, 1216, 3552, 3553, 3562, 3562, 3600, 3621], "ζ = 3/4*": [50, 50, 69, 97, 97, 98, 134, 134, 135, 136, 146, 157, 158, 172, 178, 201, 202, 208, 209, 218, 219, 233, 238, 238, 242, 244, 246, 287, 313, 344, 345, 346, 425, 427, 434, 440, 443, 449, 450, 461, 464, 488, 501, 512, 558, 561, 566, 568, 592, 603, 604, 621, 640, 641, 655, 674, 675, 784, 968, 994, 998, 1002, 1007, 1015, 1021, 1024, 1077, 1079, 1101, 1102, 1142, 1218, 3552, 3553, 3562, 3563, 3599, 3620], "ζ = 3/2": [71, 72, 88, 91, 101, 102, 121, 121, 136, 136, 156, 158, 161, 164, 178, 202, 204, 208, 210, 219, 220, 235, 236, 242, 244, 244, 245, 282, 303, 339, 341, 343, 423, 427, 430, 440, 444, 455, 457, 458, 459, 488, 501, 512, 558, 560, 563, 566, 583, 608, 608, 623, 636, 638, 665, 676, 676, 782, 968, 996, 996, 1001, 1006, 1014, 1023, 1027, 1078, 1081, 1100, 1101, 1140, 1220, 3552, 3553, 3561, 3563, 3598, 3621]}}, "density_of_states": {"bin_width_cm-1": 200, "percent_of_modes": [21, 20, 22, 12, 4, 14, 0, 0, 0, 0, 0, 0, 0, 0, 0, 0, 0, 7, 1]}, "mean_frequency_cm-1": 726, "mean_frequency_by_element_cm-1": {"K": 132, "Fe": 248, "H": 1662, "S": 678, "O": 477}, "debye_temperature_of_the_mean_frequency_K": 1393, "widest_gap_cm-1": 2331, "branch_groups": [{"branches": 57, "range_cm-1": [0, 699], "kinetic_energy_percent": {"O": 63, "Fe": 16, "H": 10}}, {"branches": 1, "range_cm-1": [760, 786], "kinetic_energy_percent": {"H": 94}}, {"branches": 1, "range_cm-1": [964, 968], "kinetic_energy_percent": {"H": 89}}, {"branches": 7, "range_cm-1": [993, 1042], "kinetic_energy_percent": {"H": 61, "O": 36}}, {"branches": 4, "range_cm-1": [1062, 1118], "kinetic_energy_percent": {"O": 52, "S": 38}}, {"branches": 2, "range_cm-1": [1140, 1220], "kinetic_energy_percent": {"O": 54, "S": 45}}, {"branches": 4, "range_cm-1": [3551, 3579], "kinetic_energy_percent": {"H": 94}}, {"branches": 2, "range_cm-1": [3593, 3621], "kinetic_energy_percent": {"H": 94}}], "zero_point_energy_meV_per_atom": 135.0, "vibrational_free_energy_meV_per_atom": {"50 K": 135, "100 K": 134, "200 K": 127, "298 K": 114, "600 K": 47, "1000 K": -90}, "vibrational_entropy_J_per_K_mol_atoms": {"50 K": 0.9, "100 K": 3.6, "200 K": 9.6, "298 K": 14.9, "600 K": 27.2, "1000 K": 38.0}, "isochoric_heat_capacity_J_per_K_mol_atoms": {"50 K": 2.2, "100 K": 6.0, "200 K": 11.5, "298 K": 15.0, "600 K": 19.9, "1000 K": 22.1}, "isochoric_specific_heat_at_298_K_J_per_g_K": 0.778, "mean_on_site_force_constant_N_per_m": {"K": 47, "Fe": 271, "H": 265, "S": 1201, "O": 373}, "rms_displacement_along_one_axis_at_298_K_Å": {"K": 0.125, "Fe": 0.08, "H": 0.156, "S": 0.08, "O": 0.102}, "rms_displacement_along_one_axis_at_0_K_Å": {"K": 0.061, "Fe": 0.042, "H": 0.135, "S": 0.042, "O": 0.061}, "rms_displacement_by_axis_at_298_K_Å": {"K": {"c": 0.092, "perpendicular to c": 0.139}, "Fe": {"c": 0.091, "perpendicular to c": 0.075}, "H": {"c": 0.179, "perpendicular to c": 0.142}, "S": {"c": 0.071, "perpendicular to c": 0.085}, "O": {"c": 0.1, "perpendicular to c": 0.102}}}, "structure": {"cell": {"a": 7.335, "c": 17.155}, "sites": [["K", "3a", 0, 0, 0], ["Fe", "9d", 0.5, 0, 0.5], ["H", "18h", 0.1366, 0.8634, 0.5552], ["S", "6c", 0, 0, 0.3092], ["O", "6c", 0, 0, 0.3947], ["O", "18h", 0.1103, 0.8897, 0.7199], ["O", "18h", 0.1273, 0.8727, 0.1356]], "relaxed_in": "r²SCAN+U (U = 2.5 eV on Fe)", "starting_structure": "a calculated one from the Materials Project"}, "ground_state": {"method": "r²SCAN+U", "program": "dft", "energy_above_hull_meV_per_atom": 0, "magnetic_order": "ferrimagnetic", "kind_of_order_is_decided_in_this_method": false}, "notes_on_the_results": {"notes": ["The zone's boundary is listed only where a wave doubles the cell. The softest mode there has 39% of its kinetic energy on O, 33% on Fe and 24% on K, and moves the atoms mostly perpendicular to c. K moves furthest.", "The remaining notes are on the crystal's structure and ground state.", "Learned potentials relaxed some other structures of this formula and put them higher, and DFT didn't calculate them, so one may still be lower.", "The magnetic order is undecided, since the lowest states are too close to rank with confidence.", "The gap depends on the order: in r²SCAN+U and on the same k-points, another state, with opposed spins and no net moment, has a gap that is 0.34 eV wider.", "A non-collinear magnetic order, of which none was calculated, is likely to be lower.", "In its magnetic order, a distortion shifts atoms by up to 0.01 Å, which is averaged out in the structure that is given."]}, "run_times": {"this_property": ["r²SCAN+U single point, 206 runs (spin-polarised): from 22 s (26 atoms, 128 k-points) to 2.8 min (52 atoms, 64 k-points) on 16 vCPUs, summing to 4.2 h.", "PBEsol+U single point (26 atoms, 48 k-points, spin-polarised): 17 s on 4 vCPUs (AMD EPYC).", "PBEsol+U single point (26 atoms, 144 k-points, spin-polarised): 14 s on 16 vCPUs (AMD EPYC).", "PBEsol+U relaxation (26 atoms, 48 k-points, spin-polarised, 7 steps): 18 s on 16 vCPUs (AMD EPYC).", "PBEsol+U single point with band energies, 2 runs (26 atoms, 144 k-points, spin-polarised): 21 s (bands at 78 k-points) and 22 s (bands at 36 k-points) on 16 vCPUs (AMD EPYC).", "PBEsol+U DFPT permittivity and Born charges with their ground state (26 atoms, 60 k-points, further k-points of its own for the field's response, spin-polarised): 50 s on 16 vCPUs (AMD EPYC).", "phonopy, phonon spectrum and thermal properties from given force constants (26 atoms): 10 s on 4 vCPUs (AMD EPYC).", "phonopy, phonon density of states from given force constants (26 atoms): 5 s on 4 vCPUs (AMD EPYC).", "phonopy, phonon dispersion from given force constants (26 atoms): 2 s on 4 vCPUs (AMD EPYC).", "Together these used 69 vCPU-hours."]}}